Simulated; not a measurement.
{"formula": "Mn2FeGe", "space_group": "P4/mmm", "property": "Bader charges", "method": {"name": "r²SCAN, with Bader's analysis of the density", "program": "our DFT code", "known_error": "In our tests on over 100 crystals, our DFT code's and VASP's mean charges of an element differed by 0.01 e in the median, and by about 0.3 e at most, in perchlorates, where our DFT code's match a calculation with all the electrons."}, "notes": ["A Bader charge is not an oxidation state: in a salt it's usually smaller, and in an alloy it also counts how the atoms share the space.", "Our own script averages the atoms' charges, and gives any maximum of the density on a bond between two like atoms of a non-metal or metalloid to those atoms.", "Electrons between the atoms, as in an electride, count as an atom's unless the density has a maximum there.", "The remaining notes are on the crystal's structure and ground state.", "r²SCAN puts the magnetic metals Cr, Fe and Co too low in energy beside many of their compounds, so one that has been made can seem unstable, most of all where that element is among its competing phases.", "r²SCAN can give a metal moments that are too large, or that the real one lacks, and can choose the wrong order.", "r²SCAN's large moments on Mn made several metals' volumes over 5% too large in our tests."], "caution": "The crystal's structure or ground state is in some doubt; see the notes after the results.", "structure": {"cell": {"a": 3.826, "c": 3.589}, "sites": [["Mn", "2e", 0, 0.5, 0.5], ["Fe", "1a", 0, 0, 0], ["Ge", "1c", 0.5, 0.5, 0]], "relaxed_in": "r²SCAN", "starting_structure": "a calculated one from the Alexandria database"}, "values": {"mean_charges_e": {"Mn": 0.37, "Fe": -0.05, "Ge": -0.69}, "mean_basin_volumes_Å3": {"Mn": 11.7, "Fe": 12.6, "Ge": 16.6}}, "ground_state": {"method": "r²SCAN", "program": "our DFT code", "energy_above_hull_meV_per_atom": 28, "magnetic_order": "antiferromagnetic"}, "notes_on_the_results": {"notes": ["The remaining notes are on the crystal's structure and ground state.", "In its magnetic order, a distortion strains the crystal by up to 1.4% and shifts atoms by up to 0.06 Å, which is averaged out in the structure that is given."]}, "run_times": {"this_property": ["Our DFT code, r²SCAN single point with Bader charges (8 atoms, 880 k-points, spin-polarised): 33 s on 16 vCPUs (AMD EPYC)."]}}